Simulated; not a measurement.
{"material": "amorphous Sc₀.₇Zr₀.₃O₁N₀.₄₃ on Ge", "family": "amorphous insulators on silicon, germanium and other cubic channels", "design": {"channel": "Ge", "host": "Sc", "guest": "Zr", "share": 0.3, "nitrogen": 0.3}, "what": "one periodic stack of amorphous Sc₀.₇Zr₀.₃O₁N₀.₄₃ and Ge(001), with two interfaces", "formula": "Sc37Zr16Ge88N27O63", "method": "A stack is periodic, with two abrupt interfaces on Ge(001), and has no native oxide, interlayer, hydrogen or fixed charge. The insulator has just enough extra anions to take the electrons of the faces' cut bonds. The insulator was melted and quenched between the faces by the learned potential PET-MAD, with every mass set to 25 u, under restraints that keep the channel whole, its back bonds free of anions, the anions apart and the film unpolarised. Then r²SCAN relaxed it for up to about eight steps at one k-point, with the channel's inner planes held, and lined up the two sides by the potentials at their atoms. The insulator's edges are medians over 6 cells of the glass alone, which PET-MAD quenched and r²SCAN relaxed. They are from PBE0 with 1/ε∞ of exact exchange, in one snapshot of PET-MAD's zero-point and 300 K vibrations. The channel's edges are HSE06's at r²SCAN's lattice, with the valence edge raised as spin–orbit coupling raises r²SCAN's. The code is our DFT code, but for the channel's lattice and spin–orbit shift and the glass's ε∞, which are VASP's.", "check_against_measurements": {"summary": "This method failed its check, against internal photoemission from one group on 12 channels and photoemission from seven groups on silicon. Between channels, a change in the insulator's conduction edge over the channel's valence edge was 0.68 eV off (root mean square), where 0.5 was allowed and predicting no change gives 0.70. A change of insulator was 0.69 eV off for electrons, against 0.64, and 0.87 for holes, against 0.92. Without silica, both were about twice as far off as predicting no change. Against internal photoemission, the conduction edges of insulators other than silica lay 0.5 eV too low on silicon, on average, and 0.5 eV too high on germanium. Barriers for holes were 0.7 eV too high on average, and Al₂O₃'s and HfO₂'s on silicon 0.9 to 2.3 eV too high. Nine of the alloy channels weren't compared, SiGe among them. The channel's gap, which the barrier for electrons subtracts, is unchecked, as are the density, the permittivity and the bonds.", "properties": {}}, "caveats": ["The potential feels no long-range field, and it sets where the ions near the interface end up, and so the interface's dipole. Melting eight pairs again in r²SCAN moved their mean barriers by up to 0.7 eV, and the standard errors leave that out.", "A stack has a gap if r²SCAN gives it over 0.3 eV at its one k-point. The others are averaged in, and the mean is unsound if they are the majority.", "By our own rule, a cell is partly crystallised if its cations' strongest Bragg peak is over half a perfect crystal's. Glassy ones have 0.15 to 0.4 of it, and some lie between.", "The hybrid's gaps of these glasses can miss those of real films by about 2 eV either way. Silica's is 9.9 eV against a measured 8.9 (Afanas'ev and Stesmans, 2000)."], "this_stack": {"electron_barrier_ev": 2.138, "hole_barrier_ev": 1.134, "r2scan_gap_at_one_k_point_ev": 0.515}, "mean_of_all_stacks": {"electron_barrier_ev": 1.889, "hole_barrier_ev": 1.379, "percent_with_a_gap": 50.0}, "partly_crystallised": false, "strongest_bragg_peak_of_the_cations": 0.36, "mean_atom_of_the_channel_faces": {"bonds_to_insulator_anions": 1.812, "bonds_to_insulator_cations": 0.125, "bonds_along_the_face": 0.0, "share_with_under_four_bonds": 0.25}, "largest_force_left_ev_angstrom": 0.333, "quench_ps": 13.8, "structure_from_learned_potential": {"lattice_angstrom": [[11.361, 0.0, 0.0], [0.0, 11.361, 0.0], [0.0, 0.0, 31.565]], "sites_fractional": [["Ge", 0.9773, 0.9757, 0.4384], ["Ge", 0.2379, 0.2575, 0.4702], ["Ge", 0.0099, 0.5274, 0.4498], ["Ge", 0.2315, 0.7571, 0.4554], ["Ge", 0.5256, 0.0218, 0.4504], ["Ge", 0.7296, 0.2398, 0.4487], ["Ge", 0.4638, 0.4603, 0.4629], ["Ge", 0.7678, 0.7829, 0.4655], ["Ge", 0.1311, 0.3771, 0.4105], ["Ge", 0.3686, 0.1353, 0.4107], ["Ge", 0.1328, 0.8764, 0.3999], ["Ge", 0.3755, 0.6242, 0.4149], ["Ge", 0.6076, 0.3758, 0.407], ["Ge", 0.8692, 0.1309, 0.4026], ["Ge", 0.6426, 0.8787, 0.4079], ["Ge", 0.8591, 0.6403, 0.4096], ["Ge", 0.0059, 0.2561, 0.3621], ["Ge", 0.2584, 0.0086, 0.3603], ["Ge", 0.9949, 0.7473, 0.3603], ["Ge", 0.2531, 0.503, 0.3635], ["Ge", 0.4934, 0.2474, 0.3607], ["Ge", 0.7504, 0.0002, 0.3582], ["Ge", 0.5037, 0.7517, 0.3655], ["Ge", 0.7457, 0.5019, 0.3637], ["Ge", 0.125, 0.125, 0.3149], ["Ge", 0.375, 0.375, 0.3149], ["Ge", 0.125, 0.625, 0.3149], ["Ge", 0.375, 0.875, 0.3149], ["Ge", 0.625, 0.125, 0.3149], ["Ge", 0.875, 0.375, 0.3149], ["Ge", 0.625, 0.625, 0.3149], ["Ge", 0.875, 0.875, 0.3149], ["Ge", 0.0, 0.0, 0.2699], ["Ge", 0.25, 0.25, 0.2699], ["Ge", 0.0, 0.5, 0.2699], ["Ge", 0.25, 0.75, 0.2699], ["Ge", 0.5, 0.0, 0.2699], ["Ge", 0.75, 0.25, 0.2699], ["Ge", 0.5, 0.5, 0.2699], ["Ge", 0.75, 0.75, 0.2699], ["Ge", 0.125, 0.375, 0.2249], ["Ge", 0.375, 0.125, 0.2249], ["Ge", 0.125, 0.875, 0.2249], ["Ge", 0.375, 0.625, 0.2249], ["Ge", 0.625, 0.375, 0.2249], ["Ge", 0.875, 0.125, 0.2249], ["Ge", 0.625, 0.875, 0.2249], ["Ge", 0.875, 0.625, 0.2249], ["Ge", 0.0, 0.25, 0.18], ["Ge", 0.25, 0.0, 0.18], ["Ge", 0.0, 0.75, 0.18], ["Ge", 0.25, 0.5, 0.18], ["Ge", 0.5, 0.25, 0.18], ["Ge", 0.75, 0.0, 0.18], ["Ge", 0.5, 0.75, 0.18], ["Ge", 0.75, 0.5, 0.18], ["Ge", 0.125, 0.125, 0.135], ["Ge", 0.375, 0.375, 0.135], ["Ge", 0.125, 0.625, 0.135], ["Ge", 0.375, 0.875, 0.135], ["Ge", 0.625, 0.125, 0.135], ["Ge", 0.875, 0.375, 0.135], ["Ge", 0.625, 0.625, 0.135], ["Ge", 0.875, 0.875, 0.135], ["Ge", 0.9979, 0.0071, 0.0895], ["Ge", 0.2463, 0.2496, 0.0898], ["Ge", 0.0057, 0.4968, 0.0887], ["Ge", 0.2563, 0.7426, 0.0905], ["Ge", 0.5038, 0.0007, 0.0878], ["Ge", 0.7472, 0.2512, 0.0864], ["Ge", 0.5053, 0.5051, 0.0871], ["Ge", 0.7511, 0.747, 0.0895], ["Ge", 0.1291, 0.3729, 0.0406], ["Ge", 0.3767, 0.1331, 0.0451], ["Ge", 0.1319, 0.8761, 0.0521], ["Ge", 0.3848, 0.6342, 0.0397], ["Ge", 0.6267, 0.3821, 0.0381], ["Ge", 0.8768, 0.1294, 0.04], ["Ge", 0.6251, 0.8654, 0.0424], ["Ge", 0.8901, 0.633, 0.046], ["Ge", 0.9756, 0.281, 0.9904], ["Ge", 0.2603, 0.9844, 0.0054], ["Ge", 0.0105, 0.772, 0.0013], ["Ge", 0.3061, 0.4573, 0.0037], ["Ge", 0.4617, 0.2866, 0.9966], ["Ge", 0.7883, 0.9548, 0.0013], ["Ge", 0.4753, 0.7901, 0.9874], ["Ge", 0.7746, 0.5114, 0.9975], ["O", 0.3462, 0.6548, 0.6691], ["N", 0.7924, 0.2903, 0.4966], ["O", 0.6853, 0.3642, 0.5828], ["N", 0.7033, 0.6477, 0.7723], ["O", 0.3559, 0.3615, 0.4883], ["Zr", 0.6815, 0.498, 0.8019], ["N", 0.2287, 0.2141, 0.822], ["O", 0.7342, 0.7667, 0.8886], ["O", 0.5016, 0.4718, 0.9105], ["O", 0.6277, 0.1324, 0.4747], ["N", 0.0798, 0.5327, 0.7928], ["Sc", 0.8328, 0.3201, 0.6227], ["Sc", 0.5536, 0.7546, 0.7882], ["N", 0.6854, 0.3621, 0.6714], ["O", 0.9605, 0.4867, 0.4993], ["Sc", 0.3307, 0.5106, 0.6233], ["O", 0.9493, 0.3568, 0.6701], ["Sc", 0.1557, 0.6537, 0.6733], ["O", 0.746, 0.8863, 0.7965], ["Zr", 0.6984, 0.2041, 0.5437], ["N", 0.5206, 0.7552, 0.9321], ["N", 0.7269, 0.4625, 0.8684], ["N", 0.2106, 0.8413, 0.5047], ["N", 0.3818, 0.9166, 0.9737], ["Zr", 0.0097, 0.4648, 0.7375], ["Sc", 0.6174, 0.6, 0.8974], ["Zr", 0.6316, 0.9006, 0.9093], ["Sc", 0.3649, 0.5996, 0.8198], ["N", 0.1517, 0.4766, 0.6942], ["O", 0.6462, 0.0587, 0.7185], ["O", 0.9769, 0.8065, 0.8801], ["O", 0.9449, 0.7184, 0.5569], ["Sc", 0.0964, 0.2032, 0.8891], ["Sc", 0.9577, 0.3294, 0.5281], ["O", 0.2195, 0.6564, 0.8705], ["O", 0.5187, 0.2301, 0.7492], ["O", 0.2569, 0.9264, 0.8875], ["Zr", 0.8919, 0.9179, 0.8372], ["O", 0.8393, 0.1758, 0.7299], ["O", 0.6378, 0.7161, 0.5722], ["Zr", 0.097, 0.9117, 0.921], ["Sc", 0.186, 0.0569, 0.6575], ["N", 0.2749, 0.494, 0.9499], ["O", 0.4921, 0.4915, 0.5991], ["O", 0.837, 0.1329, 0.6481], ["O", 0.7474, 0.5942, 0.9505], ["O", 0.4576, 0.0622, 0.7994], ["O", 0.0449, 0.9921, 0.6222], ["O", 0.8911, 0.5993, 0.7182], ["Sc", 0.3397, 0.9519, 0.8276], ["O", 0.3429, 0.4113, 0.7569], ["Sc", 0.0727, 0.8966, 0.7538], ["Sc", 0.9624, 0.6055, 0.6013], ["Zr", 0.5466, 0.3269, 0.6293], ["N", 0.1642, 0.0262, 0.9626], ["O", 0.8839, 0.4128, 0.9742], ["Sc", 0.1376, 0.57, 0.9196], ["N", 0.8645, 0.2031, 0.5694], ["O", 0.5917, 0.4517, 0.7435], ["Sc", 0.5911, 0.8847, 0.5458], ["O", 0.1219, 0.2764, 0.5084], ["Zr", 0.7283, 0.5375, 0.6998], ["Sc", 0.6001, 0.331, 0.8968], ["Sc", 0.8824, 0.7108, 0.9222], ["O", 0.7143, 0.0084, 0.9534], ["O", 0.406, 0.3965, 0.6701], ["Zr", 0.3329, 0.3735, 0.9051], ["Sc", 0.6007, 0.1018, 0.8352], ["Sc", 0.1382, 0.3806, 0.8232], ["O", 0.306, 0.1753, 0.739], ["O", 0.8122, 0.8929, 0.6342], ["O", 0.3008, 0.1361, 0.5046], ["O", 0.1492, 0.398, 0.8889], ["O", 0.2956, 0.0837, 0.5898], ["Sc", 0.4436, 0.0243, 0.6213], ["Sc", 0.9835, 0.1919, 0.6951], ["Zr", 0.8941, 0.2476, 0.7922], ["Sc", 0.6878, 0.0264, 0.6586], ["N", 0.9103, 0.8716, 0.4732], ["O", 0.947, 0.0458, 0.7953], ["Sc", 0.1009, 0.391, 0.6327], ["N", 0.9662, 0.3003, 0.8494], ["O", 0.5219, 0.2594, 0.8458], ["Sc", 0.0485, 0.6644, 0.8353], ["Sc", 0.4429, 0.522, 0.7201], ["O", 0.5542, 0.1485, 0.6473], ["Sc", 0.9819, 0.8768, 0.6671], ["N", 0.8052, 0.3905, 0.7651], ["O", 0.3556, 0.9853, 0.6747], ["O", 0.4934, 0.8757, 0.7422], ["N", 0.9767, 0.7907, 0.7978], ["N", 0.0841, 0.7303, 0.9518], ["Zr", 0.3268, 0.9675, 0.5284], ["Sc", 0.2597, 0.3292, 0.7065], ["Zr", 0.8803, 0.3926, 0.8953], ["O", 0.4225, 0.6512, 0.7617], ["Sc", 0.6184, 0.5329, 0.5606], ["O", 0.8736, 0.8871, 0.7202], ["O", 0.9643, 0.4187, 0.5889], ["O", 0.5002, 0.0074, 0.886], ["O", 0.9659, 0.5665, 0.8925], ["Sc", 0.3672, 0.0741, 0.9278], ["N", 0.4697, 0.2429, 0.9414], ["N", 0.977, 0.2343, 0.9366], ["N", 0.0508, 0.2854, 0.7564], ["O", 0.2632, 0.3608, 0.5986], ["O", 0.1231, 0.7991, 0.7066], ["O", 0.4355, 0.9014, 0.5742], ["Sc", 0.4617, 0.0626, 0.7325], ["Sc", 0.1573, 0.1292, 0.7696], ["Zr", 0.6972, 0.7498, 0.6316], ["O", 0.2637, 0.2034, 0.9096], ["O", 0.3362, 0.4274, 0.8405], ["O", 0.1543, 0.5648, 0.6146], ["O", 0.1046, 0.6538, 0.4673], ["N", 0.4162, 0.7888, 0.8377], ["N", 0.4808, 0.9388, 0.496], ["O", 0.5403, 0.5913, 0.8334], ["Sc", 0.353, 0.7735, 0.8963], ["O", 0.1555, 0.2322, 0.6628], ["Sc", 0.7884, 0.0162, 0.7545], ["O", 0.7448, 0.011, 0.8709], ["Zr", 0.4658, 0.7945, 0.6867], ["N", 0.8949, 0.8604, 0.9729], ["Zr", 0.3854, 0.2714, 0.7975], ["Sc", 0.329, 0.2414, 0.5592], ["Zr", 0.6795, 0.2736, 0.7305], ["Sc", 0.8462, 0.744, 0.7573], ["O", 0.7523, 0.2521, 0.909], ["O", 0.2061, 0.9589, 0.7886], ["Sc", 0.8411, 0.1083, 0.9168], ["O", 0.7267, 0.1592, 0.7978], ["N", 0.0798, 0.0404, 0.7105], ["O", 0.9929, 0.0344, 0.8863], ["O", 0.0044, 0.7172, 0.6455], ["Sc", 0.885, 0.0419, 0.5962], ["O", 0.789, 0.5896, 0.6338], ["N", 0.6024, 0.6663, 0.6845], ["O", 0.696, 0.0222, 0.5649], ["N", 0.5696, 0.8864, 0.6454], ["O", 0.501, 0.2297, 0.5715], ["Sc", 0.0325, 0.773, 0.5108], ["O", 0.546, 0.5135, 0.5058]]}, "structure_after_r2scan": {"lattice_angstrom": [[11.361, 0.0, 0.0], [0.0, 11.361, 0.0], [0.0, 0.0, 31.565]], "sites_fractional": [["Ge", 0.9707, 0.9643, 0.4368], ["Ge", 0.2346, 0.2622, 0.4713], ["Ge", 0.0068, 0.5249, 0.4497], ["Ge", 0.2271, 0.7539, 0.4541], ["Ge", 0.5266, 0.0189, 0.4521], ["Ge", 0.7293, 0.2396, 0.4488], ["Ge", 0.4684, 0.4625, 0.4631], ["Ge", 0.7638, 0.778, 0.4692], ["Ge", 0.1276, 0.3741, 0.4078], ["Ge", 0.3736, 0.1293, 0.408], ["Ge", 0.1321, 0.8734, 0.399], ["Ge", 0.3757, 0.6221, 0.4159], ["Ge", 0.6082, 0.3748, 0.4074], ["Ge", 0.8664, 0.1284, 0.4037], ["Ge", 0.6395, 0.8708, 0.4064], ["Ge", 0.8552, 0.6402, 0.407], ["Ge", 0.0018, 0.2506, 0.3613], ["Ge", 0.2563, 0.0067, 0.3595], ["Ge", 0.9934, 0.7455, 0.3596], ["Ge", 0.2543, 0.5028, 0.3634], ["Ge", 0.4949, 0.2482, 0.3602], ["Ge", 0.748, 0.9975, 0.3587], ["Ge", 0.4995, 0.7485, 0.3645], ["Ge", 0.7445, 0.499, 0.3626], ["Ge", 0.125, 0.125, 0.3149], ["Ge", 0.375, 0.375, 0.3149], ["Ge", 0.125, 0.625, 0.3149], ["Ge", 0.375, 0.875, 0.3149], ["Ge", 0.625, 0.125, 0.3149], ["Ge", 0.875, 0.375, 0.3149], ["Ge", 0.625, 0.625, 0.3149], ["Ge", 0.875, 0.875, 0.3149], ["Ge", 0.0, 0.0, 0.2699], ["Ge", 0.25, 0.25, 0.2699], ["Ge", 0.0, 0.5, 0.2699], ["Ge", 0.25, 0.75, 0.2699], ["Ge", 0.5, 0.0, 0.2699], ["Ge", 0.75, 0.25, 0.2699], ["Ge", 0.5, 0.5, 0.2699], ["Ge", 0.75, 0.75, 0.2699], ["Ge", 0.125, 0.375, 0.2249], ["Ge", 0.375, 0.125, 0.2249], ["Ge", 0.125, 0.875, 0.2249], ["Ge", 0.375, 0.625, 0.2249], ["Ge", 0.625, 0.375, 0.2249], ["Ge", 0.875, 0.125, 0.2249], ["Ge", 0.625, 0.875, 0.2249], ["Ge", 0.875, 0.625, 0.2249], ["Ge", 0.0, 0.25, 0.18], ["Ge", 0.25, 0.0, 0.18], ["Ge", 0.0, 0.75, 0.18], ["Ge", 0.25, 0.5, 0.18], ["Ge", 0.5, 0.25, 0.18], ["Ge", 0.75, 0.0, 0.18], ["Ge", 0.5, 0.75, 0.18], ["Ge", 0.75, 0.5, 0.18], ["Ge", 0.125, 0.125, 0.135], ["Ge", 0.375, 0.375, 0.135], ["Ge", 0.125, 0.625, 0.135], ["Ge", 0.375, 0.875, 0.135], ["Ge", 0.625, 0.125, 0.135], ["Ge", 0.875, 0.375, 0.135], ["Ge", 0.625, 0.625, 0.135], ["Ge", 0.875, 0.875, 0.135], ["Ge", 0.9995, 0.0056, 0.0898], ["Ge", 0.2509, 0.2478, 0.0891], ["Ge", 0.0038, 0.4957, 0.0899], ["Ge", 0.2559, 0.7444, 0.0918], ["Ge", 0.5062, 0.9963, 0.0884], ["Ge", 0.7486, 0.2494, 0.0866], ["Ge", 0.5042, 0.5006, 0.0865], ["Ge", 0.7513, 0.7452, 0.0898], ["Ge", 0.1212, 0.3678, 0.0419], ["Ge", 0.3739, 0.1184, 0.0447], ["Ge", 0.1301, 0.8722, 0.0519], ["Ge", 0.3873, 0.6402, 0.0411], ["Ge", 0.6288, 0.3785, 0.0368], ["Ge", 0.8782, 0.1268, 0.0399], ["Ge", 0.6272, 0.8624, 0.0418], ["Ge", 0.8881, 0.6293, 0.0463], ["Ge", 0.9758, 0.2749, 0.9896], ["Ge", 0.2597, 0.9722, 0.0034], ["Ge", 0.0106, 0.764, 0.002], ["Ge", 0.2616, 0.4979, 0.0059], ["Ge", 0.4939, 0.2415, 0.9959], ["Ge", 0.7928, 0.9504, 0.0021], ["Ge", 0.4807, 0.7822, 0.9862], ["Ge", 0.7779, 0.5059, 0.9967], ["O", 0.3268, 0.6453, 0.6724], ["N", 0.7873, 0.289, 0.4973], ["O", 0.674, 0.3538, 0.5833], ["N", 0.7087, 0.6391, 0.7681], ["O", 0.3546, 0.3656, 0.4843], ["Zr", 0.681, 0.4909, 0.7991], ["N", 0.2182, 0.2043, 0.8205], ["O", 0.7498, 0.7769, 0.8879], ["O", 0.5035, 0.4526, 0.91], ["O", 0.6276, 0.1294, 0.4735], ["N", 0.048, 0.5177, 0.7906], ["Sc", 0.8203, 0.3101, 0.6234], ["Sc", 0.5618, 0.7554, 0.7887], ["N", 0.6713, 0.3472, 0.6704], ["O", 0.9577, 0.4825, 0.4984], ["Sc", 0.3177, 0.5047, 0.6254], ["O", 0.9381, 0.3393, 0.6706], ["Sc", 0.1356, 0.6404, 0.6766], ["O", 0.692, 0.8916, 0.8037], ["Zr", 0.6898, 0.2, 0.5438], ["N", 0.527, 0.7429, 0.9315], ["N", 0.725, 0.4477, 0.8662], ["N", 0.2034, 0.8408, 0.5025], ["N", 0.3789, 0.9005, 0.9718], ["Zr", 0.993, 0.4368, 0.734], ["Sc", 0.6166, 0.5816, 0.8966], ["Zr", 0.6327, 0.8958, 0.9118], ["Sc", 0.3738, 0.5959, 0.822], ["N", 0.1403, 0.459, 0.6937], ["O", 0.6317, 0.0515, 0.7166], ["O", 0.9822, 0.7941, 0.8804], ["O", 0.9401, 0.7077, 0.555], ["Sc", 0.0972, 0.1925, 0.8875], ["Sc", 0.9496, 0.3253, 0.5297], ["O", 0.2258, 0.6457, 0.8707], ["O", 0.5047, 0.2203, 0.7489], ["O", 0.252, 0.9183, 0.8855], ["Zr", 0.8664, 0.8927, 0.8416], ["O", 0.8276, 0.1528, 0.7315], ["O", 0.6259, 0.7139, 0.5715], ["Zr", 0.0931, 0.9035, 0.9198], ["Sc", 0.1692, 0.0429, 0.6586], ["N", 0.2761, 0.4795, 0.9516], ["O", 0.4802, 0.4865, 0.6], ["O", 0.8215, 0.1263, 0.648], ["O", 0.7512, 0.5849, 0.9487], ["O", 0.4395, 0.0492, 0.7976], ["O", 0.0286, 0.9828, 0.6231], ["O", 0.88, 0.565, 0.7083], ["Sc", 0.3252, 0.9351, 0.824], ["O", 0.3277, 0.3947, 0.757], ["Sc", 0.0404, 0.8898, 0.7584], ["Sc", 0.9524, 0.5975, 0.6012], ["Zr", 0.5298, 0.3168, 0.6283], ["N", 0.1735, 0.0195, 0.9587], ["O", 0.8888, 0.4088, 0.9747], ["Sc", 0.1391, 0.5591, 0.9166], ["N", 0.8562, 0.195, 0.569], ["O", 0.5823, 0.4431, 0.7428], ["Sc", 0.5779, 0.8801, 0.5497], ["O", 0.1235, 0.2835, 0.5105], ["Zr", 0.7081, 0.5217, 0.6961], ["Sc", 0.603, 0.3134, 0.8931], ["Sc", 0.8874, 0.7007, 0.9229], ["O", 0.7162, 0.0044, 0.9552], ["O", 0.3945, 0.3882, 0.6706], ["Zr", 0.3334, 0.3629, 0.9025], ["Sc", 0.5913, 0.0696, 0.8326], ["Sc", 0.121, 0.3665, 0.8193], ["O", 0.2941, 0.1566, 0.7354], ["O", 0.7976, 0.8874, 0.635], ["O", 0.2952, 0.1362, 0.5014], ["O", 0.1541, 0.3937, 0.8856], ["O", 0.2837, 0.0748, 0.586], ["Sc", 0.4229, 0.0075, 0.622], ["Sc", 0.9662, 0.1728, 0.6947], ["Zr", 0.8789, 0.226, 0.7929], ["Sc", 0.6692, 0.0218, 0.6562], ["N", 0.9056, 0.8676, 0.4742], ["O", 0.9176, 0.0178, 0.7969], ["Sc", 0.0898, 0.378, 0.6332], ["N", 0.962, 0.2843, 0.8493], ["O", 0.5144, 0.2333, 0.8466], ["Sc", 0.0368, 0.6499, 0.8337], ["Sc", 0.4258, 0.509, 0.7227], ["O", 0.5276, 0.1366, 0.6464], ["Sc", 0.9626, 0.8693, 0.6696], ["N", 0.7941, 0.3704, 0.7649], ["O", 0.336, 0.9629, 0.674], ["O", 0.4851, 0.8643, 0.7411], ["N", 0.9459, 0.7737, 0.801], ["N", 0.0804, 0.7159, 0.9525], ["Zr", 0.3173, 0.9663, 0.5276], ["Sc", 0.2517, 0.3137, 0.7053], ["Zr", 0.8787, 0.3831, 0.8946], ["O", 0.4211, 0.6391, 0.7636], ["Sc", 0.6137, 0.5281, 0.5647], ["O", 0.8504, 0.8655, 0.7227], ["O", 0.9525, 0.4103, 0.5892], ["O", 0.4952, 0.9866, 0.8874], ["O", 0.9664, 0.5565, 0.8917], ["Sc", 0.3555, 0.0561, 0.9252], ["N", 0.4756, 0.219, 0.9418], ["N", 0.9821, 0.2298, 0.936], ["N", 0.0377, 0.2642, 0.7562], ["O", 0.2542, 0.3521, 0.6006], ["O", 0.0746, 0.766, 0.7162], ["O", 0.4167, 0.8896, 0.5729], ["Sc", 0.4496, 0.0512, 0.7315], ["Sc", 0.1515, 0.1158, 0.7682], ["Zr", 0.6848, 0.743, 0.6317], ["O", 0.268, 0.1966, 0.9065], ["O", 0.3499, 0.4156, 0.84], ["O", 0.139, 0.555, 0.6165], ["O", 0.1012, 0.6499, 0.4657], ["N", 0.4145, 0.7802, 0.8371], ["N", 0.477, 0.9402, 0.4971], ["O", 0.5512, 0.5925, 0.8346], ["Sc", 0.3576, 0.7713, 0.896], ["O", 0.1417, 0.2166, 0.6624], ["Sc", 0.7645, 0.9937, 0.7561], ["O", 0.7365, 0.0153, 0.8739], ["Zr", 0.4531, 0.7817, 0.6866], ["N", 0.9001, 0.8572, 0.9733], ["Zr", 0.3799, 0.2579, 0.7987], ["Sc", 0.3145, 0.2355, 0.5596], ["Zr", 0.668, 0.257, 0.731], ["Sc", 0.8654, 0.7026, 0.7496], ["O", 0.7537, 0.2528, 0.9151], ["O", 0.1844, 0.9442, 0.7889], ["Sc", 0.8399, 0.1047, 0.918], ["O", 0.708, 0.1476, 0.7965], ["N", 0.0612, 0.0188, 0.7098], ["O", 0.9869, 0.0224, 0.8884], ["O", 0.9923, 0.7136, 0.6443], ["Sc", 0.8714, 0.0339, 0.5968], ["O", 0.7672, 0.5764, 0.6268], ["N", 0.5886, 0.6557, 0.6816], ["O", 0.6825, 0.0199, 0.5673], ["N", 0.5545, 0.8767, 0.643], ["O", 0.4878, 0.2291, 0.5697], ["Sc", 0.0296, 0.7664, 0.5107], ["O", 0.5484, 0.5091, 0.5071]]}, "definitions": "The barrier for holes is the channel's valence edge less the insulator's, and that for electrons is the insulator's conduction edge less the channel's. By our own rule, the glass's valence edge passes over one filled level for every 20 anions, which in oxides usually puts it 0.2 to 0.7 eV under the highest, and with nitrogen can put it further. Its conduction edge passes over up to as many empty levels that are spread over fewer than ten atoms.", "run_times": ["r²SCAN and HSE06 on the channel's crystal in our DFT code (8 atoms): 44 s on 16 vCPUs (Intel Xeon).", "melt, quench and vibrations of the glass with PET-MAD, 6 runs (107 atoms): 823 to 3,523 s each on 4 vCPUs (AMD EPYC, Intel Xeon).", "r²SCAN relaxation of the glass in our DFT code, 6 runs (107 atoms): 228 to 383 s each on 16 vCPUs (AMD EPYC, Intel Xeon).", "levels of the glass in our DFT code, once with HSE06 and twice with dielectric-dependent PBE0, 6 runs (107 atoms): 353 to 442 s each on 16 vCPUs (AMD EPYC, Intel Xeon).", "melt and quench of the insulator on the channel with PET-MAD, 10 runs (231 atoms): 633 to 2,137 s each on 16 vCPUs (AMD EPYC, Intel Xeon).", "r²SCAN relaxation of the stack in our DFT code, 10 runs (231 atoms): 334 to 1,111 s each on 16 vCPUs (AMD EPYC, Intel Xeon)."]}